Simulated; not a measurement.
{"formula": "GaN", "space_group": "P6_3mc", "property": "a dopant's or impurity's charge states, levels and formation energy", "of": {"defect": "Sn on Ga's site"}, "series": ["Guests on Ga's site in GaN (P6_3mc)", "Sn on Ga's site in different crystals"], "results": {"r²SCAN": {"method": {"name": "r²SCAN supercell at one k-point, searched from several starting structures in PBEsol, corrected for its size, and set against HSE06's band edges, with the energies of the states that are stable or nearly so from a larger supercell of 140 atoms", "program": "VASP 6.6.1 for the supercells and the alignment of the band edges, and our DFT code for the host's permittivities, gap in HSE06 and competing phases, with our own scripts for the search, the relaxations and the size correction", "known_error": "As it's run here, 16 levels of single donors were 0.12 eV from measured ones on average, or 39% of their mean depth. It gave no value for 4 more, which may be the harder ones. The tests of the method as it's run here weren't blind: the calculation, and our rules for which values count, were refined after results on those cases had been seen, though nothing was fitted to them. With earlier builds and no larger supercell, a blind test missed our pass mark on 20 donors, whose depths were 0.15 eV from measured ones on average (75% of the mean depth). Formation energies were checked only for 8 interstitial 3d metals in Si, and were 0.43 eV (16%) from measured ones on average, and mostly too low.", "formation_energies": "They are VASP's, all lowered by 0.05 eV, which is our DFT code's difference from it on single points at a charge of +1, each with its own elements. That is because VASP's PAW files here are lighter."}, "values": {"host_band_gap_in_HSE06_eV": 3.21, "stable_charges": [1, 0], "transition_levels": [{"charges": "+1/0", "rests_on": "a hydrogen-like model with r²SCAN's band mass", "above_valence_band_eV": 3.19, "below_conduction_band_eV": 0.03, "kind": "shallow donor"}], "formation_energy_with_fermi_level_at_valence_band_top_eV": {"+1": -0.35, "0": 2.84}, "formation_energy_with_fermi_level_in_mid_gap_eV": 1.26, "growth_for_these_energies": {"favours_the_defect": "most", "chemical_potentials_from_elements_at_0_K_eV": {"Sn": 0.0, "Ga": -0.27}, "in_equilibrium_with": ["N₂ gas at 1000 K and 1 bar", "elemental Sn"]}}, "bader_charges": {"method": "Bader's partition of r²SCAN's density in our DFT code, on VASP's structures and spins, in units of e. They are usually much smaller than formal charges.", "by_the_cell's_charge": {"+1": {"guest": 2.08, "atom_that_it_replaces": 1.67, "nearest_neighbours": [{"element": "N", "count": 4, "mean_charge": -1.65, "in_the_perfect_crystal": -1.67}]}}}, "second_code": {"method": "Our DFT code repeated the stable states in r²SCAN as single points on VASP's structures and spins, with its own PAW files and its own energies of the elements. It then searched each for a lower electronic state, with the spin free and the atoms held. The structures, the band edges, any change in a larger supercell and any hydrogen-like estimate are taken from the first calculation, so those aren't checked.", "formation_energy_from_the_elements_in_mid_gap": {"VASP_eV": 1.58, "dft_eV": 1.53, "difference_as_percent": -3.2}, "search_by_charge": {"+1": "It found no state more than 0.05 eV lower."}}}, "HSE06": {"method": {"name": "HSE06 supercell at one k-point, with the atoms relaxed from where r²SCAN left them after a search in PBEsol, and corrected for its size, with r²SCAN's changes of energy in a larger supercell of 140 atoms", "program": "Our DFT code, after the semilocal runs in VASP 6.6.1, with our own scripts for the search, the relaxations and the size correction", "known_error": "As it's run here, 19 levels of single donors were 0.10 eV from measured ones on average, or 32% of their mean depth. It gave no value for 1 more, which may be the harder ones. The tests of the method as it's run here weren't blind: the calculation, and our rules for which values count, were refined after results on those cases had been seen, though nothing was fitted to them. With an earlier build of VASP, no larger supercell and the atoms held, a blind test missed our pass mark on 20 donors, whose depths were 0.13 eV from measured ones on average (59% of the mean depth)."}, "values": {"host_band_gap_eV": 3.21, "stable_charges": [1, 0], "transition_levels": [{"charges": "+1/0", "rests_on": "a hydrogen-like model with r²SCAN's band mass", "above_valence_band_eV": 3.19, "below_conduction_band_eV": 0.03, "kind": "shallow donor"}]}}, "DD-RSH-CAM": {"method": {"name": "DD-RSH-CAM supercell at one k-point, with the atoms relaxed from where r²SCAN left them after a search in PBEsol, and corrected for its size, with r²SCAN's changes of energy in a larger supercell of 140 atoms", "program": "Our DFT code, after the semilocal runs in VASP 6.6.1, with our own scripts for the search, the relaxations and the size correction", "known_error": "As it's run here, 20 levels of single donors were 0.15 eV from measured ones on average, or 50% of their mean depth, and mostly too deep. The tests of the method as it's run here weren't blind: the calculation, and our rules for which values count, were refined after results on those cases had been seen, though nothing was fitted to them. With an earlier build of VASP, no larger supercell and the atoms held, a blind test missed our pass mark on 17 donors, whose depths were 0.19 eV from measured ones on average (79% of the mean depth)."}, "values": {"host_band_gap_eV": 3.63, "stable_charges": [1, 0], "transition_levels": [{"charges": "+1/0", "rests_on": "a hydrogen-like model with r²SCAN's band mass", "above_valence_band_eV": 3.61, "below_conduction_band_eV": 0.03, "kind": "shallow donor"}]}}}, "agreement": "The functionals r²SCAN, HSE06 and DD-RSH-CAM agree that this defect can turn positive (a donor level), and that it is stable at a charge of +1 and 0. A level counts here however deep it is, and needn't dope the crystal. The one level that can be compared is (+1/0): r²SCAN, HSE06 and DD-RSH-CAM make it shallow by the same hydrogen-like model, and differ by under 1% of the gap. These results aren't independent: the hybrids start from r²SCAN's structures and spins, or from each other's, and try no other charge, and r²SCAN takes HSE06's band edges.", "formation_energy_from_the_elements_in_mid_gap": {"about": "The guest comes from its element at 0 K, and any atom that it replaces returns to its own, so no compound limits their chemical potentials. The Fermi level is in the middle of HSE06's gap, and each method has its own lowest charge there. The elements have r²SCAN's structures and magnetic orders in each method, but for weak moments and moves worth under 0.05 eV, and any change that r²SCAN found in a larger supercell is added in each. Unless it's noted otherwise, the r²SCAN and rev-vdW-DF2 values are VASP's, shifted by our DFT code's difference from it on single points in r²SCAN. The HSE06 value comes from the same code and supercells as its levels, with no dispersion forces. The rev-vdW-DF2 value comes from single points in VASP on r²SCAN's structures and spins, at each charge within 0.5 eV of the lowest in r²SCAN. HSE06's and rev-vdW-DF2's formation energies haven't been checked against measurements.", "r²SCAN": {"program": "VASP, shifted towards our DFT code", "charge": 1, "energy_eV": 1.53}, "HSE06": {"program": "our DFT code", "charge": 1, "energy_eV": 1.56, "by_charge_with_fermi_level_at_valence_band_top_eV": {"+1": -0.05}}, "rev-vdW-DF2": {"program": "VASP, shifted towards our DFT code", "charge": 1, "energy_eV": 1.53}, "agreement": {"on_the_sign": "they agree", "spread_eV": 0.03, "spread_as_percent_of_the_mean_size": 2}}, "explaining_quantities": {"about": "These are for the first supercell, and the charges that came out stable, except those whose energy is only an estimate. Each functional relaxes from the last one's structure, and stops once it's predicted to gain under 8 meV more (16 in r²SCAN, after its first step), so distances may be a few hundredths of an Å off its own minimum, or still the last one's. One k-point can split bonds that should be equal, by as much as 6% for a soft centre in a narrow gap, and so a splitting of that size doesn't show a real distortion. A guest's move off its site may be false too. Orbitals are Kohn–Sham ones at the supercell's one k-point, which misses the band edges, and count from that functional's own valence-band top with no correction for the cell's charge, so they aren't transition levels. The nearest atoms needn't all be bonded.", "host_band_edges_on_r²SCAN's_structure_with_the_mean_potentials_aligned": {"r²SCAN": {"valence_band_top_eV": 0.0, "conduction_band_bottom_eV": 2.33}, "HSE06": {"valence_band_top_eV": -0.56, "conduction_band_bottom_eV": 2.65}}, "host_static_permittivity_in_r²SCAN_principal_values": [9.6, 9.6, 10.6], "r²SCAN": {"moments_and_shares": "within VASP's atomic spheres", "nearest_atoms_of_the_replaced_atom_Å": {"N": [1.95, 1.95, 1.95, 1.95]}, "by_charge": {"+1": {"no_atom_moved_in_this_functional": true, "nearest_atoms_Å": {"N": [2.03, 2.03, 2.03, 2.04]}, "guest_off_its_site_Å": 0.01, "largest_move_of_a_host_atom_Å": 0.09, "the_cell's_moment_μB": 0, "highest_filled_orbital": {"eV": -0.22, "percent_on_the_guest": 0}, "lowest_empty_orbital": {"eV": 3.13, "percent_on_the_guest": 5}}}}, "HSE06": {"moments_and_shares": "Hirshfeld's and Voronoi's, in our DFT code", "nearest_atoms_of_the_replaced_atom_Å": {"N": [1.95, 1.95, 1.95, 1.95]}, "by_charge": {"+1": {"no_atom_moved_in_this_functional": true, "nearest_atoms_Å": {"N": [2.03, 2.03, 2.03, 2.04]}, "guest_off_its_site_Å": 0.01, "largest_move_of_a_host_atom_Å": 0.09, "the_cell's_moment_μB": 0, "highest_filled_orbital": {"eV": -0.26, "percent_on_the_guest": 0}, "lowest_empty_orbital": {"eV": 4.02, "percent_on_the_guest": 6}}}}, "DD-RSH-CAM": {"moments_and_shares": "Hirshfeld's and Voronoi's, in our DFT code", "nearest_atoms_of_the_replaced_atom_Å": {"N": [1.95, 1.95, 1.95, 1.95]}, "by_charge": {"+1": {"no_atom_moved_in_this_functional": true, "nearest_atoms_Å": {"N": [2.03, 2.03, 2.03, 2.04]}, "guest_off_its_site_Å": 0.01, "largest_move_of_a_host_atom_Å": 0.09, "the_cell's_moment_μB": 0, "highest_filled_orbital": {"eV": -0.28, "percent_on_the_guest": 0}, "lowest_empty_orbital": {"eV": 4.55, "percent_on_the_guest": 5}}}}}, "structure": {"host": {"relaxed_in": "r²SCAN", "relaxed_by": "our DFT code", "cell": {"a": 3.184, "c": 5.184}, "sites": [["Ga", "2b", "1/3", "2/3", 0], ["N", "2b", "1/3", "2/3", 0.3768]], "starting_structure": "a calculated one from the Materials Project"}, "defect_in_r²SCAN": {"supercell_vectors_Å": [[9.552, 0.0, 0.0], [4.776, 8.272, 0.0], [0.0, 0.0, 10.369]], "the_16_nearest_atoms_from_the_guest_by_charge_Å": {"+1": [["N", -1.66, -0.96, -0.67], ["N", 1.66, -0.97, -0.67], ["N", -0.01, 1.92, -0.67], ["N", -0.01, -0.01, 2.04], ["N", -0.01, -0.01, -3.2], ["Ga", 1.61, 2.79, 0.01], ["Ga", 3.22, 0.0, 0.01], ["Ga", -3.22, 0.0, 0.01], ["Ga", -1.62, 2.78, 0.01], ["Ga", 1.6, -2.8, 0.01], ["Ga", -1.61, -2.8, 0.01], ["Ga", -0.01, 1.86, -2.64], ["Ga", 1.61, -0.94, -2.64], ["Ga", -0.01, 1.86, 2.64], ["Ga", 1.61, -0.95, 2.64], ["Ga", -1.62, -0.94, -2.64]]}}}, "notes": {"on all the methods": ["Charges from +1 to −1 were calculated, in a supercell of 72 atoms whose images lie 9.6 Å apart. There, at one mean-value k-point, away from Γ, VASP relaxed 17 defect structures with PBEsol, and then, with r²SCAN, the best at each charge that the defect held. A relaxation stops, often at its first step in the second functional, once it is predicted to gain under 4 meV more in the first or 8 meV in the second (16 after its first step), and that gain is counted. One that runs out of steps may have up to 50 meV left. The size correction (after Kumagai and Oba) uses a static permittivity of 9.6 to 10.6 by axis. Of the structures in PBEsol, 4 began from random distortions, at a charge of +1. Where PBEsol left other forms near the best there, the lowest few were relaxed in r²SCAN too. Last, two in PBEsol began from the best structure of a nearby charge. That stage found no clearly lower state that is counted.", "At a charge of +1, it has 4 N at 2.03 Å, where Ga had 4 N at 1.95 Å.", "At a charge of −1 the extra electrons spread widely from each of the search's usual starting structures that settled in PBEsol, whose conduction band lies too low. So three distorted starting structures were relaxed again at a k-point where that band lies 1.28 eV higher. The lowest structure that kept those electrons localised was relaxed in r²SCAN at the usual k-point, and kept them there too.", "Only the nearest neighbours are listed, so longer bonds may be left out.", "Every value leaves out spin–orbit coupling, which in r²SCAN hardly changes the host's gap.", "The host was relaxed with its symmetry kept. On a coarser k-mesh that both codes took, VASP's gap with the supercell's PAW files differs from our DFT code's in HSE06 by −0.009 eV (−0.3%), and in DD-RSH-CAM by −0.003 eV (−0.1%).", "DD-RSH-CAM's share of exact exchange comes from the electronic permittivity in r²SCAN, and wasn't made self-consistent. Fitted to the screening in the random-phase approximation on r²SCAN's bands, its inverse range is 1.44 Å⁻¹.", "The search can still miss a lower structure. In 91 settled defects of a random sample, twelve further random starting structures at each charge that they held lowered the least energy at some Fermi level by over 0.1 eV in 11, in r²SCAN's first supercell. The median of those falls was 0.4 eV (17% of the gap), and the largest 1.9 eV. Counting unstable charges too, 27 of 424 states fell by over 0.1 eV. This record's values include no such further random structures.", "To scale any error here, 0.1 eV is 3.1% of this crystal's gap in HSE06. The tests and other runs of ours that the methods' notes cite mostly used earlier builds of the programs."], "on r²SCAN": ["Aligned by the mean electrostatic potential, HSE06's valence-band top lies 0.56 eV below r²SCAN's, and its conduction-band bottom 0.32 eV above r²SCAN's, whose gap is 2.33 eV with the supercell's settings. Unless it is said below, a deep level stays put while those edges move, so its depth changes by that edge's shift.", "With r²SCAN, VASP also relaxed the states that are stable or nearly so in a larger supercell, of 140 atoms whose images lie 12.2 Å apart, and corrected them likewise. That changed their energies by −0.04 eV at +1. The results include those changes, while the structures are the first cell's. Any other charge takes the change of the nearest one that was repeated. Counting from the valence-band top, the first cell alone gave (+1/0) shallow, about 0.026 eV from the conduction-band bottom by a hydrogen-like model.", "The level (+1/0) is shallow: no deeper state of its electron was found by a search that began in PBEsol, and a hydrogen-like model with a calculated band mass of 0.19 free-electron masses binds it by roughly 0.026 eV.", "With the Fermi level at the valence-band top, the formation energy is 7.15 eV at a charge of −1. By these runs that charge is never stable, and in a larger cell the defect may not keep it.", "N₂ is taken as no richer than at 1000 K and 1 bar, and all else is at 0 K. With the Fermi level less than 0.35 eV above the valence-band top its energy is below zero, so it would form until it had pushed the Fermi level back.", "HSE06 often makes so wide a gap too narrow, by a few tenths of an eV or, in the widest, by over 2 eV, so levels may lie further from one edge or both than is given, and one just inside the true gap may be missed. The edges' error also passes into the formation energies of charged states, and of those with a shallow or localised carrier.", "The chemical potentials rest on energies at 0 K in r²SCAN, by our DFT code, of the elements, the host and any competing phases, each relaxed within its symmetry and searched for lower magnetic states in small cells. Those phases were picked from lists of known and predicted crystals by earlier calculations and learned potentials' estimates, so one may have been missed. Unmeasured cells that seem to be only the host with a little of the guest weren't counted."], "on HSE06": ["Our DFT code then relaxed the perfect cell and three of the defect's structures in HSE06, on the same lattice. The perfect cell's atoms hardly moved. The valence-band top and the gap of 3.21 eV are HSE06's by our DFT code for the crystal's own cell, whose atoms were relaxed likewise, but on a k-mesh and with its symmetry kept. That hardly changed the gap.", "At each structure's end our DFT code searched for a lower electronic state, with the net spin free. The atoms were held in that search, so it can miss a state that is lower only once they have moved. For the states that count it found none more than 0.03 eV lower.", "With r²SCAN, VASP also relaxed the states that are stable or nearly so in a larger supercell, of 140 atoms whose images lie 12.2 Å apart, and corrected them likewise. That changed their energies by −0.04 eV at +1. HSE06 wasn't run in that cell, and its energies at those charges are given the same changes. Any other charge takes the change of the nearest one that was repeated.", "As the Fermi level rises through the gap, the defect's charge goes from +1 to 0. (+1/0) is shallow: no deeper state of its electron was found, and a hydrogen-like model with a calculated band mass of 0.19 free-electron masses binds it by roughly 0.026 eV. No negative state was found to be stable in the gap.", "Counting from the valence-band top, the study from r²SCAN's energies, in the same gap, has (+1/0) shallow, about 0.026 eV from the conduction-band bottom by a hydrogen-like model.", "The defect's own relaxation in HSE06 gained 0.00 eV at +1, 0.01 eV at 0 and 0.01 eV at −1.", "A shallow level's depth isn't the hybrid's own, since the model takes the mass and permittivity that the study in r²SCAN used. HSE06 often makes so wide a gap too narrow, by a few tenths of an eV or, in the widest, by over 2 eV, so levels may lie further from one edge or both than is given, and one just inside the true gap may be missed."], "on DD-RSH-CAM": ["Our DFT code then relaxed the perfect cell and three of the defect's structures in DD-RSH-CAM, on the same lattice. The perfect cell's atoms hardly moved. The valence-band top and the gap of 3.63 eV are DD-RSH-CAM's by our DFT code for the crystal's own cell, whose atoms were relaxed likewise, but on a k-mesh and with its symmetry kept. That hardly changed the gap. DD-RSH-CAM's share of exact exchange falls from 100% at short range to 18% at long range, which is the inverse of the crystal's electronic permittivity, and is half way between at 0.3 Å.", "At each structure's end our DFT code searched for a lower electronic state, with the net spin free. The atoms were held in that search, so it can miss a state that is lower only once they have moved. For the states that count it found none more than 0.03 eV lower.", "With r²SCAN, VASP also relaxed the states that are stable or nearly so in a larger supercell, of 140 atoms whose images lie 12.2 Å apart, and corrected them likewise. That changed their energies by −0.04 eV at +1. DD-RSH-CAM wasn't run in that cell, and its energies at those charges are given the same changes. Any other charge takes the change of the nearest one that was repeated.", "As the Fermi level rises through the gap, the defect's charge goes from +1 to 0. (+1/0) is shallow: no deeper state of its electron was found, and a hydrogen-like model with a calculated band mass of 0.19 free-electron masses binds it by roughly 0.026 eV. No negative state was found to be stable in the gap.", "Counting from the valence-band top, the study from r²SCAN's energies, in HSE06's gap of 3.2 eV, has (+1/0) shallow, about 0.026 eV from the conduction-band bottom by a hydrogen-like model.", "The defect's own relaxation in DD-RSH-CAM gained 0.00 eV at +1, 0.00 eV at 0 and 0.02 eV at −1.", "A shallow level's depth isn't the hybrid's own, since the model takes the mass and permittivity that the study in r²SCAN used."]}, "run_times": ["HSE06 single point, with a search for lower states, in our DFT code (72 atoms): 183 s on 8 vCPUs (AMD EPYC).", "HSE06 relaxation, with a search for lower states, in our DFT code (72 atoms): 93 s on 8 vCPUs (AMD EPYC).", "HSE06 band edges of the host in our DFT code (4 atoms): 6 s on 16 vCPUs (AMD EPYC).", "HSE06 relaxation of the host's own cell in our DFT code (4 atoms): 14 s on 8 vCPUs (Intel Xeon).", "HSE06 band edges of the host in our DFT code (4 atoms): 13 s on 8 vCPUs (AMD EPYC).", "HSE06 relaxation, with a search for lower states, in our DFT code, 3 runs (72 atoms): 17 to 31 s each on one H200.", "DD-RSH-CAM single point, with a search for lower states, in our DFT code (72 atoms): 326 s on 8 vCPUs (AMD EPYC).", "DD-RSH-CAM relaxation, with a search for lower states, in our DFT code (72 atoms): 157 s on 8 vCPUs (AMD EPYC).", "DD-RSH-CAM band edges of the host in our DFT code (4 atoms): 7 s on 16 vCPUs (AMD EPYC).", "DD-RSH-CAM relaxation of the host's own cell in our DFT code (4 atoms): 15 s on 8 vCPUs (AMD EPYC).", "DD-RSH-CAM band edges of the host in our DFT code (4 atoms): 21 s on 8 vCPUs (Intel Xeon).", "DD-RSH-CAM relaxation, with a search for lower states, in our DFT code, 3 runs (72 atoms): 25 to 28 s each on one H200.", "HSE06 single point of a reference in our DFT code, 2 runs (2 to 4 atoms): 26 to 38 s each on 8 vCPUs (AMD EPYC).", "r²SCAN single point, with a search for lower states, in our DFT code, 2 runs (72 atoms): 39 to 89 s each on 8 vCPUs (AMD EPYC).", "r²SCAN single point of a reference in our DFT code, 2 runs (2 to 4 atoms): 4 to 5 s each on 8 vCPUs (AMD EPYC)."]}